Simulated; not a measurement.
{"formula": "W4Cr9", "space_group": "R-3m", "property": "orbital make-up of the electronic states", "method": {"name": "r²SCAN, with Löwdin's projections of the states", "program": "our DFT code", "known_error": "In our tests on 61 crystals, our DFT code and VASP agreed within 0.05 eV on a centre and 1 point on a share nine times in ten, but another choice of orbitals often changes a share by 10 to 60% of itself, and typically moves a centre by 0.1 eV, or by 0.3 for an early metal's d and 0.7 for a metal's p."}, "notes": ["Our DFT code projects the states on free atoms' orbitals, made orthogonal by Löwdin's method, and our own script averages over energy, so counts and shares are approximate.", "A shell's centre is the mean energy of the middle 80% of its filled states, over all its element's atoms, and its marks are the means around their 10% and 90% points. Its count includes its share of the bonds, so a formally empty shell has one too.", "Energies are from the Fermi level, and states are counted down to −17 eV. A shell may have gaps between its marks, so its centre is a mean and needn't be a level. Weight in a distant band can pull a mark far out, and the centre too.", "Densities of states are of both spins, and are converged to about 5%, except beside narrow peaks and in dips. Those at the Fermi level are averaged over about 0.1 eV, so beside a steep edge they take in its tail.", "The rest of the states lies in shells that aren't named, such as most elements' outer s, or in no orbital, as between the atoms. Most metals' empty p shells aren't projected on, so their neighbours' counts and shares take in part of that weight.", "These states are calculated without spin–orbit coupling, which would split W 5d.", "The remaining notes are on the crystal's structure and ground state.", "r²SCAN puts the magnetic metals Cr, Fe and Co too low in energy beside many of their compounds, so one that has been made can seem unstable, most of all where that element is among its competing phases.", "r²SCAN can give a metal moments that are too large, or that the real one lacks, and can choose the wrong order."], "structure": {"cell": {"a": 4.733, "c": 26.164}, "sites": [["W", "6c", 0, 0, 0.1671], ["W", "6c", 0, 0, 0.3494], ["Cr", "3a", 0, 0, 0], ["Cr", "6c", 0, 0, 0.4558], ["Cr", "18h", 0.1655, 0.8345, 0.7433]], "relaxed_in": "r²SCAN", "starting_structure": "a calculated one from the Open Quantum Materials Database"}, "values": {"filled_shells": {"W 5d": {"electrons_per_atom": 4.9, "centre_eV": -2.71, "lower_mark_eV": -4.6, "upper_mark_eV": -0.8}, "Cr 3d": {"electrons_per_atom": 5.1, "centre_eV": -2.23, "lower_mark_eV": -4.3, "upper_mark_eV": -0.6}}, "states_at_the_fermi_level_per_eV_per_atom": 0.66, "mean_states_per_eV_per_atom_in_ranges_from_the_fermi_level": {"−1.5 to 0 eV": 0.98, "−0.3 to 0 eV": 0.75, "0 to 0.3 eV": 0.93, "0 to 1.5 eV": 1.1}, "shares_at_the_fermi_level_percent": {"Cr 3d": 65, "W 5d": 29, "the rest": 6}, "states_at_the_fermi_level_per_eV_per_atom_of_its_element": {"W 5d": 0.61, "Cr 3d": 0.62}}, "ground_state": {"method": "r²SCAN", "program": "our DFT code", "energy_above_hull_meV_per_atom": 255, "magnetic_order": "antiferromagnetic"}, "notes_on_the_results": {"notes": ["Within 1.5 eV of the Fermi level the density of states, per eV and atom and averaged over about 0.1 eV, is highest (1.66) at the upper end of that range. Within 1.5 eV of the Fermi level it is lowest (0.63) at −0.05 eV."]}, "run_times": {"this_property": ["Our DFT code, r²SCAN single point with density of states (13 atoms, 9×9×9 k-mesh, 16×16×16 k-mesh for the density of states, spin-polarised): 4.0 min on 16 vCPUs (AMD EPYC)."]}}